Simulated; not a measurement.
{"formula": "C12H36Br2P4Tc", "space_group": "I-42m", "property": "effective masses", "method": {"name": "r²SCAN+rVV10 without spin–orbit coupling or phonons, as the bare bands' conductivity masses, averaged over each edge's carriers at 300 K", "program": "The DFT code and BoltzTraP2 26.3.1"}, "notes": ["A carrier's mass is the harmonic mean over directions.", "The distance to the next band is the least at one k-point, among the states within 0.1 eV of the edge.", "The masses are averaged over magnetic domains.", "A density-of-states mass is that of one band with both spins which would hold as many carriers.", "The moments are held in their order, which a real crystal may have lost at 300 K. Another order, even of nearly the same energy, can halve or double a heavy mass.", "Coordinates of k are in the reciprocal axes of the conventional cell.", "The remaining notes are on the crystal's structure and ground state.", "Without a U, the gap in r²SCAN+rVV10 of a compound with moments on an open d shell can be several times too narrow.", "r²SCAN+rVV10 can choose the wrong magnetic order, or give one to a crystal that really has none."], "caution": "Some of these results are doubtful; see the notes after them.", "structure": {"cell": {"a": 9.357, "c": 11.96}, "sites": [["Tc", "2a", 0, 0, 0], ["C", "8i", 0.2338, 0.2338, 0.4138], ["C", "16j", 0.1262, 0.3347, 0.1164], ["P", "8i", 0.1795, 0.1795, 0.0326], ["H", "8i", 0.1549, 0.1549, 0.441], ["H", "16j", 0.05, 0.4006, 0.0714], ["H", "16j", 0.0754, 0.2965, 0.1928], ["H", "16j", 0.1008, 0.2803, 0.6378], ["H", "16j", 0.1813, 0.3141, 0.3621], ["Br", "4e", 0, 0, 0.2187]], "relaxed_in": "r²SCAN+rVV10", "starting_structure": "a measured one from the Crystallography Open Database"}, "values": {"electron_mass_mₑ": 16, "electron_masses_by_direction_mₑ": {"in the ab plane": 19, "along c": 12}, "electron_density_of_states_mass_mₑ": 4.9, "effective_density_of_conduction_states_at_300_K_per_cm3": 2.7e+20, "conduction_bottom_at": "zone-boundary point k = (0.5, 0.5, 0)", "distance_to_the_next_conduction_band_of_its_spin_eV": 1.28, "distance_to_the_conduction_bottom_of_the_other_spin_eV": 1.27, "hole_mass_mₑ": 10, "hole_masses_by_direction_mₑ": {"in the ab plane": 11, "along c": 8.2}, "hole_density_of_states_mass_mₑ": 5.6, "effective_density_of_valence_states_at_300_K_per_cm3": 3.3e+20, "valence_top_at": "zone-boundary point k = (0.5, 0.5, 0)", "distance_to_the_next_valence_band_of_its_spin_eV": 0.83, "distance_to_the_valence_top_of_the_other_spin_eV": 0.28}, "ground_state": {"method": "r²SCAN+rVV10", "program": "dft", "energy_above_hull_meV_per_atom": 39, "magnetic_order": "ferromagnetic", "kind_of_order_is_decided_in_this_method": false}, "notes_on_the_results": {"notes": ["The gap of these bands, 0.76 eV, is well under HSE06's, 1.88, so their edges may be other states than the real ones, or have other shapes.", "The remaining notes are on the crystal's structure and ground state.", "The magnetic order is undecided, since the lowest states are too close to rank with confidence.", "A distortion to a lower symmetry strains the crystal by up to 1.2% and shifts atoms by up to 0.09 Å, which is averaged out in the structure that is given."], "on_the_method": {"known_error": "We have no test on magnets or on crystals of molecules or on bands as narrow as its electrons' and holes', whose masses depend strongly on the functional, and whose real carriers often hop as small polarons."}}, "run_times": {"this_property": ["r²SCAN+rVV10 single point with band energies, 4 runs (55 atoms, 75 k-points, spin-polarised): from 40 s (bands at 27 k-points) to 3.0 min (bands at 320 k-points) on 16 vCPUs (AMD EPYC), summing to 7.5 min.", "BoltzTraP2, band interpolation and Boltzmann transport (55 atoms, 3 bands, 111 irreducible k-points): 3 s on 4 vCPUs (AMD EPYC).", "Together these used 2.0 vCPU-hours."]}}